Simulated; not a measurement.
{"film": "amorphous GeS₂", "gas": "He", "method": "Plane-wave PAW DFT in VASP 6.6.1, at Γ, in fixed periodic cells with one neutral molecule or atom of the gas. The learned potential PET-MAD-S 1.6, with D3, proposed the sites and paths, and chose the optimiser's steps. Any structure here was then relaxed on r²SCAN+rVV10's own forces, with a cutoff of 400 eV and VASP's standard PAW datasets for most non-metals. Those settings also gave the vibrations, and leave multiple bonds such as N₂'s about 1% too long. Energies are single points at those structures, with more accurate datasets and a cutoff of 600 eV, in r²SCAN+rVV10, rev-vdW-DF2, PBE0-D3(BJ) and r²SCAN. The last lacks long-range dispersion, and any of them may prefer another site or path than the first's. Spin is assumed to be absent. Energies have no zero-point or thermal term, unless they say so.", "cells": "The film is modelled by 6 periodic cells, with no surface, which were chosen from 10 for a low energy and a wide gap. First a learned NEP potential quenched them from the melt at a median of about 0.5 K/ps under 0.3 GPa, and the learned PET-MAD-S 1.6 annealed those. r²SCAN, in an earlier build of our DFT code, then aged each by keeping whichever of over 100 local disturbances lowered it, and r²SCAN+rVV10 relaxed it to zero stress. This case tried 5 of them, with their atoms relaxed again in VASP.", "check_against_measurements": "This case has no verdict of its own. r²SCAN+rVV10's medians, with zero-point energy, were compared with measurements by marks that were set beforehand. Plain, melt-quenched amorphous SiO₂ passes, against silica glass. For He, Ne, H₂, O₂, Ar and N₂ the barriers to diffusion are off by 0.11 eV (14%) on average, and the permeabilities, at 200 to 1,000 °C, by a factor of 5. With Kr too, the permeabilities' activation energies are off by 0.16 eV (19%). Ar's barriers are too high, and O₂'s and N₂'s too low. SiO₂ of ordinary density that was built by bond switching is too open: its permeabilities are about 30 times too high, and their activation energies just miss their mark of 25%. A looser set of four barriers to diffusion, whose real films may differ from these cells, is off by 44%, and misses its mark of 35%. He's in amorphous ZrSiO₄ is within 1%, and water's is too low by under 10% in SiO₂ and by about a quarter in porous SiCOH, but H₂'s in hydrogenated carbon is six times too high. Against membranes that probably have pores or defects, with no mark, the activation energies of He and H₂ in SiC:H are six to eight times too high, and in the most methylated SiCOH, He's is about 20% too high and CO₂'s a third of the measured one. So a deposited film may pass a gas far more easily than these cells do.", "known_errors": "These are of the barrier to permeation in r²SCAN+rVV10, with percentages of the values' mean size. A case's cells scatter by 0.42 eV (37%) on average, as a standard deviation, so a median of five is itself rough. In cells of 22 films, nearly all of light elements, eight k-points or single points in a second code (our DFT code) each moved it by under 0.01 eV (under 1%) on average. Relaxing at the final settings moved it by 0.02 eV (1%), mostly through one cell that fell by a fifth. In the learned potential, eight copies of the cell with one molecule lowered it by 0.04 eV (3%) on average, and by up to 0.12 eV, in the 20 that converged. A harder search from another seed gave the same value, to 0.03 eV, in 24 of 28 cells, a lower one in two, a higher one in one, and no path in one. ", "film_alone": {"atoms_in_a_cell": {"Ge": 34, "S": 68}, "density_g_per_cm3": 2.72, "median_gap_at_Γ_eV": {"r²SCAN+rVV10": 1.5, "rev-vdW-DF2": 1.31, "PBE0-D3(BJ)": 2.79, "r²SCAN": 1.51}}, "definitions": "A cell's path is the lowest that was found on which the gas can go on without end, in any one direction, through the periodic film. A window is a narrow place between two voids, and a top is a maximum of the energy along a path. The barrier to permeation is the highest top's energy minus the free gas's, and is negative where the whole path lies below that. The barrier to diffusion is that top's energy minus the cell's lowest site's, for a gas that has come to equilibrium among the sites. The gas has to stay whole, with no new covalent bond, though it may bind to a metal's ion, and H₂O, NH₃, HF and H₂ to any cation. Nothing here includes pinholes, cracks, grain boundaries, pores wider than a cell or transport after a reaction, any of which can carry far more in a real film. The potential searched the windows, dropping any hop in which the gas reacts, and it alone shows that a path joins up. DFT converged those of its tops that could be the highest, and their rivals, and then relaxed to both sides of the highest. A ring is a loop of the film's bonds at that top. The gas is followed in straight lines from the top to the minima on both sides, and may cross the smallest ring well before or after the top, which counts only if that ring is still whole. A larger ring is also named if one was found around the gas at the top. A top's lowest vibration is taken for the one along the path, and is left out. The gas's vibrations are harmonic, with the film held. One whose force constant is negative or under 0.05 eV/Å² is listed as soft, and is raised to that wherever it's used. The film's strain energy is that of its atoms as they stand, with the gas taken away, minus the relaxed film's. Two of the film's atoms count as bonded up to 0.33 Å beyond their covalent radii's sum, but not a metal to a metal, Si or Ge, nor two cations that only share an edge. A bond is listed as broken or made only if their distance also changes by more than 0.5 Å.", "cells_with_a_value": 5, "doubts": ["Some of these results are doubtful; see the notes after them."], "median_barrier_to_permeation_eV": {"r²SCAN+rVV10": 0.26, "rev-vdW-DF2": 0.25, "PBE0-D3(BJ)": 0.24, "r²SCAN": 0.29}, "methods_with_dispersion_agree_on_that": {"on_the_sign": true, "spread_eV": 0.02, "as_a_percent_of_r²SCAN+rVV10's": 8}, "median_barrier_to_diffusion_eV": {"r²SCAN+rVV10": 0.29, "rev-vdW-DF2": 0.29, "PBE0-D3(BJ)": 0.27, "r²SCAN": 0.28}, "r²SCAN+rVV10's_medians_with_the_gas's_zero-point_energy_eV": {"permeation": 0.29, "diffusion": 0.3}, "rough_permeability": {"about": "By transition-state theory at each cell's highest top alone: (kT/h) × (q_top/q_gas) × exp(−E/kT) × L²/(3V) ÷ RT. E is the barrier to permeation with no zero-point energy, L the path's repeat and V the cell's volume. q_top is the partition function of the gas's vibrations there, less the lowest, and q_gas the free ideal gas's in a unit volume, both from the bottoms of their wells. Every method takes r²SCAN+rVV10's vibrations. For a dilute gas, the flux through a film is this times the difference in pressure, divided by the thickness. It leaves out other paths and tops, tunnelling, the film's own motion and any change in the film on heating. It's therefore uncertain by a power of ten at best, and by many where the barrier is high, the film is cold or the cells differ.", "median_log10_of_mol_per_m_s_Pa": {"25 °C": {"r²SCAN+rVV10": -17.7, "rev-vdW-DF2": -17.4, "PBE0-D3(BJ)": -17.3, "r²SCAN": -18.2}, "200 °C": {"r²SCAN+rVV10": -15.9, "rev-vdW-DF2": -15.7, "PBE0-D3(BJ)": -15.7, "r²SCAN": -16.2}, "400 °C": {"r²SCAN+rVV10": -15.0, "rev-vdW-DF2": -14.9, "PBE0-D3(BJ)": -14.8, "r²SCAN": -15.2}}, "r²SCAN+rVV10's_in_each_cell": {"25 °C": [-18.1, -17.7, -16.5, -19.1, -15.8], "200 °C": [-16.3, -15.9, -15.0, -16.9, -14.7], "400 °C": [-15.3, -15.0, -14.3, -15.8, -14.2]}}, "by_cell": {"cell 1": {"search": "The potential tried 74 windows and relaxed 49 hops among 32 sites, in 17,271 force calls. The path repeats after 13.9 Å. DFT was run at 6 of its 9 tops, and at 9 of rival paths.", "highest_top": {"energy_above_the_free_gas_eV": {"r²SCAN+rVV10": 0.27, "rev-vdW-DF2": 0.27, "PBE0-D3(BJ)": 0.24, "r²SCAN": 0.3}, "r²SCAN+rVV10": {"it_is": "a converged saddle", "zero-point_energy_above_the_free_gas's_eV": 0.04, "gas's_wavenumbers_per_cm": [260, 370], "nearest_contacts_Å": "He···S 2.69, He···S 2.73, He···S 2.83, He···S 2.83, He···S 3.38, He···Ge 3.70", "gas's_Bader_charge": -0.03, "from_its_centre_to_the_untouched_film's_nearest_atom_Å": 2.49, "film's_largest_move_Å": "S 0.25", "film's_strain_energy_eV": 0.07, "film's_bonds_changed": "none", "film's_atoms_within_4_Å_of_that_centre": "S -2.41 0.73 -0.95; S 2.00 -1.38 1.25; S 0.52 2.76 0.34; S -0.16 -2.56 -1.20; S 2.52 1.16 -1.93; Ge 2.65 2.58 -0.17"}}, "barrier_to_diffusion_eV": {"r²SCAN+rVV10": 0.29, "rev-vdW-DF2": 0.31, "PBE0-D3(BJ)": 0.27, "r²SCAN": 0.29}, "the_step_across_that_top_in_r²SCAN+rVV10": {"gas's_move_Å": 4.2, "film's_largest_move_Å": 0.3, "smallest_ring_found_that_the_gas_passes_through": "our search found none, but can miss a large one", "top_above_the_minima_on_its_two_sides,_at_the_relaxations'_settings_eV": [0.24, 0.09]}}, "cell 2": {"search": "The potential tried 74 windows and relaxed 42 hops among 35 sites, in 13,516 force calls. The path repeats after 13.5 Å. DFT was run at 4 of its 7 tops, and at 5 of rival paths.", "highest_top": {"energy_above_the_free_gas_eV": {"r²SCAN+rVV10": 0.26, "rev-vdW-DF2": 0.25, "PBE0-D3(BJ)": 0.24, "r²SCAN": 0.29}, "r²SCAN+rVV10": {"it_is": "a converged saddle", "zero-point_energy_above_the_free_gas's_eV": 0.03, "gas's_wavenumbers_per_cm": [120, 380], "nearest_contacts_Å": "He···S 2.76, He···S 2.76, He···S 2.91, He···S 3.18, He···Ge 3.54, He···S 3.63", "gas's_Bader_charge": -0.03, "from_its_centre_to_the_untouched_film's_nearest_atom_Å": 2.38, "film's_largest_move_Å": "S 0.39", "film's_strain_energy_eV": 0.11, "film's_bonds_changed": "none", "film's_atoms_within_4_Å_of_that_centre": "S 0.24 1.97 1.91; S 0.32 -1.70 -2.15; S -2.64 0.35 1.18; S 2.61 -1.78 0.40; Ge -0.96 -0.32 -3.39; S 0.06 1.64 -3.24; Ge -1.92 2.05 2.42; S -2.77 -2.59 -0.36; Ge -1.16 -3.29 -1.73; S 2.89 2.61 -0.25"}}, "barrier_to_diffusion_eV": {"r²SCAN+rVV10": 0.29, "rev-vdW-DF2": 0.29, "PBE0-D3(BJ)": 0.28, "r²SCAN": 0.28}, "the_step_across_that_top_in_r²SCAN+rVV10": {"gas's_move_Å": 3.7, "film's_largest_move_Å": 0.2, "smallest_ring_found_that_the_gas_passes_through": "Ge₈S₈", "larger_ring_found_around_the_gas_at_the_top": "Ge₉S₉", "top_above_the_minima_on_its_two_sides,_at_the_relaxations'_settings_eV": [0.25, 0.11]}}, "cell 3": {"search": "The potential tried 74 windows and relaxed 42 hops among 27 sites, in 13,415 force calls. The path repeats after 20.0 Å. DFT was run at 5 of its 7 tops, and at 11 of rival paths.", "highest_top": {"energy_above_the_free_gas_eV": {"r²SCAN+rVV10": 0.21, "rev-vdW-DF2": 0.2, "PBE0-D3(BJ)": 0.2, "r²SCAN": 0.25}, "r²SCAN+rVV10": {"it_is": "a converged saddle", "zero-point_energy_above_the_free_gas's_eV": 0.03, "gas's_wavenumbers_per_cm": [140, 370], "nearest_contacts_Å": "He···S 2.63, He···S 2.83, He···S 2.95, He···S 3.09, He···S 3.20, He···Ge 3.25", "gas's_Bader_charge": -0.03, "from_its_centre_to_the_untouched_film's_nearest_atom_Å": 2.38, "film's_largest_move_Å": "S 0.36", "film's_strain_energy_eV": 0.08, "film's_bonds_changed": "none", "film's_atoms_within_4_Å_of_that_centre": "S -1.29 -0.98 -2.07; S 1.46 1.59 1.84; S 0.30 -2.02 2.12; S -0.84 0.87 -2.85; S 3.02 -1.05 -0.19; Ge 0.84 -0.09 3.13; S -1.56 2.89 0.33; S -3.07 1.55 -0.05; Ge 3.33 0.97 0.80"}}, "barrier_to_diffusion_eV": {"r²SCAN+rVV10": 0.21, "rev-vdW-DF2": 0.23, "PBE0-D3(BJ)": 0.21, "r²SCAN": 0.21}, "the_step_across_that_top_in_r²SCAN+rVV10": {"gas's_move_Å": 6.4, "film's_largest_move_Å": 0.1, "smallest_ring_found_that_the_gas_passes_through": "Ge₁₁S₁₁", "top_above_the_minima_on_its_two_sides,_at_the_relaxations'_settings_eV": [0.19, 0.2]}}, "cell 4": {"search": "The potential tried 74 windows and relaxed 42 hops among 37 sites, in 8,442 force calls. The path repeats after 14.6 Å. DFT was run at 6 of its 6 tops, and at 6 of rival paths.", "highest_top": {"energy_above_the_free_gas_eV": {"r²SCAN+rVV10": 0.33, "rev-vdW-DF2": 0.34, "PBE0-D3(BJ)": 0.27, "r²SCAN": 0.38}, "r²SCAN+rVV10": {"it_is": "a converged saddle", "zero-point_energy_above_the_free_gas's_eV": 0.04, "gas's_wavenumbers_per_cm": [240, 400], "nearest_contacts_Å": "He···S 2.66, He···S 2.69, He···S 2.70, He···Ge 3.25, He···S 3.36, He···Ge 3.46", "gas's_Bader_charge": -0.03, "from_its_centre_to_the_untouched_film's_nearest_atom_Å": 2.25, "film's_largest_move_Å": "S 0.46", "film's_strain_energy_eV": 0.12, "film's_bonds_changed": "none", "film's_atoms_within_4_Å_of_that_centre": "S -2.03 0.34 1.68; S 0.19 0.95 -2.52; S 1.29 -1.39 1.92; Ge 2.99 -1.17 0.51; S 2.23 -2.12 -1.34; Ge 1.83 -0.54 -2.89; S 1.26 2.48 2.08; Ge -2.77 2.22 0.73; S 3.65 0.92 0.11; S -3.18 1.83 -1.43; Ge -0.90 -0.51 -3.82"}}, "barrier_to_diffusion_eV": {"r²SCAN+rVV10": 0.36, "rev-vdW-DF2": 0.39, "PBE0-D3(BJ)": 0.31, "r²SCAN": 0.38}, "the_step_across_that_top_in_r²SCAN+rVV10": {"gas's_move_Å": 5.3, "film's_largest_move_Å": 0.3, "smallest_ring_found_that_the_gas_passes_through": "Ge₁₂S₁₂", "top_above_the_minima_on_its_two_sides,_at_the_relaxations'_settings_eV": [0.36, 0.1]}}, "cell 5": {"search": "The potential tried 74 windows and relaxed 29 hops among 27 sites, in 7,428 force calls. The path repeats after 13.7 Å. DFT was run at 5 of its 6 tops, and at 2 of rival paths.", "highest_top": {"energy_above_the_free_gas_eV": {"r²SCAN+rVV10": 0.14, "rev-vdW-DF2": 0.15, "PBE0-D3(BJ)": 0.1, "r²SCAN": 0.19}, "r²SCAN+rVV10": {"it_is": "a converged saddle", "zero-point_energy_above_the_free_gas's_eV": 0.03, "gas's_wavenumbers_per_cm": [220, 300], "nearest_contacts_Å": "He···S 2.75, He···S 2.81, He···S 2.83, He···S 3.07, He···Ge 3.08, He···Ge 3.46", "gas's_Bader_charge": -0.02, "from_its_centre_to_the_untouched_film's_nearest_atom_Å": 2.71, "film's_largest_move_Å": "S 0.33", "film's_strain_energy_eV": 0.03, "film's_bonds_changed": "none", "film's_atoms_within_4_Å_of_that_centre": "S -1.82 -1.95 0.66; S 0.01 2.78 -0.39; S 1.90 -0.47 -2.04; S -0.30 0.42 3.03; Ge -2.23 -0.30 2.11; Ge -1.47 2.85 1.29; S -3.18 1.45 1.08"}}, "barrier_to_diffusion_eV": {"r²SCAN+rVV10": 0.17, "rev-vdW-DF2": 0.2, "PBE0-D3(BJ)": 0.14, "r²SCAN": 0.19}, "the_step_across_that_top_in_r²SCAN+rVV10": {"gas's_move_Å": 3.5, "film's_largest_move_Å": 0.2, "smallest_ring_found_that_the_gas_passes_through": "our search found none, but can miss a large one", "top_above_the_minima_on_its_two_sides,_at_the_relaxations'_settings_eV": [0.07, 0.06]}}}, "notes_on_the_results": {"doubts": ["The search in cell 3 stopped at its limit, so a lower path is more likely to have been missed there."]}, "run_times": ["r²SCAN+rVV10 relaxation and vibrations of the free gas, in VASP (1 atoms): 45 s on 16 vCPUs (AMD EPYC).", "single points in r²SCAN+rVV10, then rev-vdW-DF2, then r²SCAN, then PBE0-D3(BJ), in VASP, 16 runs (1 to 103 atoms): 185 to 9,855 s each on 16 vCPUs (AMD EPYC, Intel Xeon).", "r²SCAN+rVV10 relaxation of the film alone, in VASP, 8 runs (102 atoms): 590 to 4,396 s each on 16 vCPUs (AMD EPYC, Intel Xeon).", "the search for sites and paths with the learned potential PET-MAD-S 1.6, 5 runs (103 atoms): 816 to 1,901 s each on 16 vCPUs (AMD EPYC, Intel Xeon).", "r²SCAN+rVV10 relaxation of the gas at a site, in VASP, 20 runs (103 atoms): 284 to 2,127 s each on 16 vCPUs (AMD EPYC, Intel Xeon).", "r²SCAN+rVV10 search for the saddle at a top, in VASP, 59 runs (103 atoms): 580 to 11,974 s each on 16 vCPUs (AMD EPYC, Intel Xeon).", "r²SCAN+rVV10 relaxations from both sides of the highest top, in VASP, 5 runs (103 atoms): 2,295 to 7,751 s each on 16 vCPUs (AMD EPYC, Intel Xeon).", "single points in r²SCAN+rVV10, in VASP, 10 runs (102 atoms): 586 to 988 s each on 16 vCPUs (AMD EPYC, Intel Xeon).", "r²SCAN+rVV10 vibrations of the gas in the held film, in VASP, 10 runs (103 atoms): 942 to 1,543 s each on 16 vCPUs (AMD EPYC, Intel Xeon)."]}